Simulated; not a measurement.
{"formula": "TiRh8Sn2", "space_group": "Immm", "property": "electric field gradients and quadrupole couplings", "method": {"name": "r²SCAN", "program": "dft", "known_error": "In our tests on 74 crystals, 83 quadrupole couplings of various elements lay typically 10% from the measured ones, and within 25% four times in five, though small ones can be far off."}, "notes": ["The gradients are for atoms at rest. Vzz is the tensor's principal value of largest size. A coupling is the size of eQVzz/h, for the isotope's tabulated quadrupole moment Q (Stone, IAEA, INDC(NDS)-0833, 2021). A site's number counts its element's sites in the structure's order.", "Spin–orbit coupling is left out, which can move the gradients at and beside Sn. In our tests it moved some heavy elements' by next to nothing, and Bi's in Bi₂Se₃ by over half."], "caution": "Some of these results are doubtful; see the notes after them.", "structure": {"cell": {"a": 3.849, "b": 7.637, "c": 11.718}, "sites": [["Ti", "2a", 0, 0, 0], ["Rh", "4h", 0, 0.2674, 0.5], ["Rh", "4j", 0.5, 0, 0.1659], ["Rh", "8l", 0, 0.2418, 0.1689], ["Sn", "4i", 0, 0, 0.3486]], "relaxed_in": "r²SCAN", "starting_structure": "a calculated one from the Alexandria database"}, "values": {"sites": {"Ti": {"Vzz_1e21_V_per_m2": -0.79, "asymmetry": 0.73, "Vzz_axis": "along a", "isotope": "49Ti", "quadrupole_coupling_size_MHz": 4.73, "highest_NQR_line_MHz": 0.956}, "Rh1": {"Vzz_1e21_V_per_m2": -3.36, "asymmetry": 0.08}, "Rh2": {"Vzz_1e21_V_per_m2": -2.5, "asymmetry": 0.57}, "Rh3": {"Vzz_1e21_V_per_m2": 1.73, "asymmetry": 0.65}, "Sn": {"Vzz_1e21_V_per_m2": -10.8, "asymmetry": 0.09}}}, "ground_state": {"method": "r²SCAN", "program": "dft", "energy_above_hull_meV_per_atom": 79, "magnetic_order": "none"}, "notes_on_the_results": {"notes": ["At Rh1, Rh2, Rh3 and Sn, a coarser mesh of k-points may change the gradient by up to a quarter, or by 0.04 × 10²¹ V/m² where it is small."]}, "run_times": {"this_property": ["r²SCAN single point with electric field gradients (11 atoms, 1,080 k-points): 26 s on 16 vCPUs (Intel Xeon).", "r²SCAN single point with electric field gradients (11 atoms, 540 k-points): 59 s on 4 vCPUs (Intel Xeon).", "Together these used 11 vCPU-minutes."]}}